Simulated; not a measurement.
{"formula": "Ba2ZnBiSb", "space_group": "Cmc2_1", "property": "refractive index and optical absorption", "method": {"name": "r²SCAN with spin–orbit coupling, by independent particles, with the shift that would give HSE06's gap without the coupling, and without excitons, local fields or phonons", "program": "dft"}, "notes": ["Optical spectrum by independent particles, in the DFT code with r²SCAN and spin–orbit coupling, on the structure that r²SCAN+rVV10 relaxed, without excitons, local fields or phonons. Each transition is smeared by 0.1 eV, which limits how well an onset is placed.", "The remaining notes are on the crystal's structure and ground state.", "The ground state's two gaps alone don't show whether spin–orbit coupling has inverted the bands.", "Without spin–orbit coupling, the gap in r²SCAN+rVV10 of a compound of Pb, Bi or Po can be far wider than the real one, as it is in PbTe and Bi₂Te₃.", "With spin–orbit coupling a gap in r²SCAN+rVV10 is usually too narrow, unless the bands are inverted, so it needn't be nearer the real one than the gap without."], "caution": "Some of these results are doubtful; see the notes after them.", "values": {"refractive_index_at_589_nm": null, "onset_of_direct_absorption_at_1_per_μm_eV": null}, "structure": {"cell": {"a": 4.851, "b": 18.226, "c": 8.313}, "sites": [["Ba", "4a", 0, 0.0302, 0], ["Ba", "4a", 0, 0.2066, 0.307], ["Zn", "4a", 0, 0.4148, 0.1421], ["Bi", "4a", 0, 0.1629, 0.7134], ["Sb", "4a", 0, 0.4379, 0.7938]], "relaxed_in": "r²SCAN+rVV10", "starting_structure": "a calculated one from the Open Quantum Materials Database"}, "ground_state": {"method": "r²SCAN+rVV10", "program": "dft", "energy_above_hull_meV_per_atom": 60, "magnetic_order": "none"}, "notes_on_the_results": {"notes": ["Since the unshifted direct gap with the coupling is so narrow, none of the figures in these notes is given as a value.", "Every transition is moved up by 0.17 eV, which without the coupling would make the least direct gap 0.56 eV, as in HSE06. The coupling narrows r²SCAN's least direct gap by 0.25 eV, to 0.14 eV, which the shift makes 0.31 eV. It narrows r²SCAN's band gap by 0.26 eV, and the same change turns the 0.56 eV in HSE06 into 0.30 eV.", "Averaged over polarisations, absorption reaches 1 per μm (10⁴ cm⁻¹) at 0.31 eV, which is 0.01 eV above the band gap of 0.30 eV, and 10 per μm at 1.58 eV. At 589 nm (2.10 eV) it is 35 per μm.", "Some polarisation reaches 1 per μm at 0.31 eV, and at 0.58 eV all of them do, a spread of 0.27 eV. By axis, it is first reached at 0.31 eV along a, 0.31 eV along b and 0.45 eV along c. In between, the strongest absorption falls back to 1.2 per μm, at 0.46 eV.", "Up to 7 eV, the mean ε₂ has a peak of 14 at 3.1 eV.", "With the ions held, the mean permittivity is 14.19 in the static limit, for a long-wave index of 3.77 and a birefringence of 0.252. At 589 nm the mean refractive index is 4.09 (4.34 along a, 3.96 along b and 3.98 along c), with a birefringence of 0.387. That photon's energy lies above the direct gap, so the index there is the real part of a complex one, and can change fast with the wavelength. The mean index doesn't rise from 656 nm to 486, where it is 4.20 and 3.48, so it has no Abbe number.", "Sunlight (AM1.5G) offers 68.9 mA/cm² above the band gap of 0.30 eV, of which a film 500 nm thick on a mirror, with no reflection at its front, absorbs 66.1. With only the radiative loss of a perfect absorber with that gap, the film's efficiency would be 4.9%.", "Without the coupling, by the same functional and shift, absorption would reach 1 per μm at 0.76 eV, which is 0.20 eV above its band gap of 0.56 eV; the spread between polarisations would be 0.39 eV; at 589 nm the absorption would be 22 per μm and the index 4.27; the film's efficiency would be 15.8%.", "The shift exceeds the unshifted direct gap with the coupling, so the strength of the absorption near the edge is uncertain. The coupling could be strong enough here to have inverted the bands, which this crystal's symmetry wouldn't show. If it has, this isn't an ordinary insulator's spectrum. With the coupling the unshifted direct gap is under 0.15 eV. In this sum one k-point at so narrow a gap stands for its whole cell of the mesh, or is missed, so the absorption near the edge and the permittivity can be out several times over."], "on_the_method": {"known_error": "Our tests don't cover a spectrum that fails its checks."}}, "run_times": {"this_property": ["r²SCAN single point, 2 runs (10 atoms): 11 s (24 k-points) and 24 s (144 k-points) on 4 vCPUs (AMD EPYC).", "r²SCAN single point with band energies (10 atoms, 60 k-points, bands at 102 k-points): 23 s on 16 vCPUs (AMD EPYC).", "r²SCAN single point with band energies (10 atoms, 60 k-points, bands at 11 k-points): 22 s on 4 vCPUs (AMD EPYC).", "HSE06 single point with band energies (10 atoms, 48 k-points, bands at 2 k-points): 80 s on 16 vCPUs (AMD EPYC).", "r²SCAN+SOC single point with band energies (10 atoms, 48 k-points, with a search for the band edges over many further k-points): 44 s on 16 vCPUs (AMD EPYC).", "r²SCAN+SOC ground state and band symmetries (10 atoms, 144 k-points): 2.9 min on 16 vCPUs (AMD EPYC).", "r²SCAN+SOC single point with independent-particle optics (10 atoms, 48 k-points, 1,296-point k-mesh for the optics, 166 empty bands): 30 min on 32 vCPUs (AMD EPYC).", "r²SCAN single point with independent-particle optics (10 atoms, 48 k-points, 1,296-point k-mesh for the optics, 83 empty bands): 5.4 min on 16 vCPUs (AMD EPYC).", "r²SCAN single point with independent-particle optics (10 atoms, 120 k-points, 83 empty bands): 14 min on 4 vCPUs (AMD EPYC).", "Together these used 20 vCPU-hours."]}}